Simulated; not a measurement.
{"formula": "AgInNpS4", "space_group": "Imma", "property": "relaxed structure and formation energy", "method": {"name": "r²SCAN", "program": "dft", "known_error": "On compounds of Pa to Cm in our tests, with or without rVV10, it missed over 50 measured formation enthalpies by 0.07 to 0.08 eV per atom and 147 volumes by 2.2% on average."}, "notes": ["A learned potential took the relaxation's first steps, and DFT finished it. No distortion of lower symmetry was looked for, except any that an order of spins or orbitals brings, so the crystal may be unstable against one.", "The values with spin–orbit coupling rest on a further run, with no atom moved and the spins started along c. All the others leave it out. With Pa to Cm we haven't tested the coupling's effect on the formation energy against measurement, and it can differ much between functionals and between programs.", "The hull is built from a list of measured and predicted phases of these elements, in the same method. Most of those were relaxed by a learned potential and then loosely by DFT, which in a few left the potential's cell as it was.", "In our tests the cohesive energies of 22 transition metals missed by 0.4 eV per atom on average, and a compound carries its elements' errors in proportion.", "In our tests the cohesive energies of Th to Cm missed by up to 1 eV per atom.", "A label such as S1 counts that element's sites, in the structure's order.", "Our list of phases has no other structure of this formula, so none was compared.", "A partly filled 5f shell has several states in r²SCAN, and a calculation can end in one that is up to 0.1 eV per atom above the lowest, with another gap and another ranking of the magnetic orders.", "The moments on neptunium are the spins alone, without the orbital moment, which opposes the spin and is usually as large or larger. The real moments on neptunium, and their order, may be quite different, or they may vanish.", "Neptunium has no stable isotope, so this crystal is radioactive.", "r²SCAN can choose the wrong magnetic order, or give one to a crystal that really has none."], "structure": {"cell": {"a": 7.65, "b": 8.055, "c": 11.017}, "sites": [["Ag", "4e", 0, 0.25, 0.6397], ["In", "4c", 0.25, 0.25, 0.25], ["Np", "4a", 0, 0, 0], ["S", "8h", 0, 0.0269, 0.2469], ["S", "8i", 0.2357, 0.25, 0.0039]], "relaxed_in": "r²SCAN", "before_relaxation": {"source": "a calculated one from the Alexandria database", "space_group": "Imma", "cell": {"a": 7.707, "b": 8.027, "c": 11.109}, "sites": [["Ag", "4e", 0, 0.25, 0.6356], ["In", "4c", 0.25, 0.25, 0.25], ["Np", "4a", 0, 0, 0], ["S", "8h", 0, 0.0261, 0.2452], ["S", "8i", 0.2317, 0.25, 0.0021]]}}, "values": {"formation_energy_eV_per_atom": -1.101, "energy_above_hull_meV_per_atom": 37, "cohesive_energy_eV_per_atom": 4.17, "band_gap_eV": 1.01, "gap_is_direct": true, "least_direct_gap_eV": 1.01, "density_g_per_cm3": 5.75, "volume_Å3_per_atom": 24.25, "magnetic_order": "antiferromagnetic", "kind_of_order_is_decided_in_this_method": true, "net_moment_μB_per_formula_unit": 0.0, "formation_energy_with_spin_orbit_eV_per_atom": -1.095, "band_gap_with_spin_orbit_eV": 1.0, "dimensions_of_bonding": 3, "is_polar": false, "nearest_neighbours_Å": {"Ag–S": 2.56, "In–S": 2.62, "Np–S": 2.7}, "neighbours": {"Ag": "4 S (2 at 2.56 and 2 at 2.57 Å) [AgS₄ tetrahedron, angles 104 to 121°]", "In": "6 S (4 at 2.62 and 2 at 2.71 Å) [InS₆ octahedron, angles 86 to 94°]", "Np": "6 S (4 at 2.70 and 2 at 2.73 Å) [NpS₆ octahedron, angles 84 to 96°]", "S1": "1 Ag at 2.56 Å, 2 In at 2.62 Å and 1 Np at 2.73 Å", "S2": "1 Ag at 2.57 Å, 2 Np at 2.70 Å and 1 In at 2.71 Å"}, "shortest_distances_of_other_pairs_Å": {"In–In": 3.83, "In–Np": 3.91}, "lowest_mixture_of_other_formulas": [{"formula": "AgInS2", "space_group": "I-42d", "share_of_atoms": 0.571, "formation_energy_eV_per_atom": -0.576, "structure_is_from": "the Materials Project"}, {"formula": "Np3S5", "space_group": "Pnma", "share_of_atoms": 0.286, "formation_energy_eV_per_atom": -2.105, "structure_is_from": "the Materials Project"}, {"formula": "NpS3", "space_group": "P2_1/m", "share_of_atoms": 0.143, "formation_energy_eV_per_atom": -1.451, "structure_is_by_analogy": true}], "energy_above_that_mixture_meV_per_atom": 37}, "notes_on_the_results": {"notes": ["Through its 4 S, Ag shares corners with 6 In and 6 Np. Through its 6 S, In shares edges with 2 In and 4 Np, and corners with 6 Ag. Through its 6 S, Np shares edges with 4 In and 2 Np, and corners with 6 Ag.", "The formation energy is relative to fcc Ag, tetragonal In, α-Np and orthorhombic S₈.", "Its gap is called direct or indirect in the zone of the magnetic cell, which is twice as large as the crystal's primitive cell and folds its bands. r²SCAN puts the filled 5f levels of neptunium too high and the empty ones too low, so the real gap may be much wider than r²SCAN's."]}, "run_times": {"relaxation_and_ground_state": ["The learned potential PET-OMat, first guess at the structure, which DFT may not use (14 atoms): 8 s on 4 vCPUs (Intel Xeon).", "r²SCAN single point, 4 runs (14 atoms): from 42 s (4×4×4 k-mesh, light settings) to 2.1 min (4×4×4 k-mesh, spin-polarised, light settings) on 4 vCPUs (Intel Xeon), summing to 6.2 min.", "r²SCAN single point, 9 runs (spin-polarised): from 25 s (28 atoms, 36 k-points, light settings) to 3.2 min (28 atoms, 64 k-points) on 16 vCPUs, summing to 14 min.", "r²SCAN relaxation, 3 runs (spin-polarised): from 82 s (14 atoms, 4×4×4 k-mesh, 7 steps) to 3.2 min (14 atoms, 5×5×5 k-mesh, 6 steps) on 16 vCPUs, summing to 7.4 min.", "r²SCAN single point with band energies, 3 runs (28 atoms, spin-polarised): from 88 s (64 k-points, bands at 38 k-points) to 5.2 min (15 k-points, bands at 11 k-points) on 16 vCPUs, summing to 10 min.", "r²SCAN+SOC single point with band energies (28 atoms, 15 k-points, bands at 11 k-points): 29 min on 16 vCPUs (Intel Xeon).", "Together these used 17 vCPU-hours."]}}